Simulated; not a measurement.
{"formula": "Fr2NpF6", "space_group": "P-3m1", "property": "electric field gradients and quadrupole couplings", "method": {"name": "r²SCAN+U (U = 1 eV on Np)", "program": "dft", "known_error": "In our tests on 74 crystals, none a known magnet or with a U, 83 quadrupole couplings lay typically 10% from the measured ones, but small ones can be far off, and in four salts with nearly degenerate d orbitals Fe's Mössbauer splittings were mostly 1.6 to 3 times too large."}, "notes": ["The gradients are for atoms at rest. Vzz is the tensor's principal value of largest size.", "Spin–orbit coupling is left out, which can move the gradients at and beside Np. In our tests it moved some heavy elements' by next to nothing, and Bi's in Bi₂Se₃ by over half.", "We haven't compared a gradient at Fr with measurement, so the known error doesn't cover it.", "The gradients are those of the magnetic state, whose order, uneven filling of the orbitals or slight distortion can give a site a gradient or an asymmetry that the structure's symmetry forbids. Where it makes a site's atoms differ, the largest is given.", "The remaining notes are on the crystal's structure and ground state.", "Nearly all the compounds of Fr from which the hull is built are copies of like elements' compounds, so a missing competing phase is likelier than usual.", "The ground state's moments on neptunium are the spins alone, without the orbital moments that spin–orbit coupling brings. The real moments on neptunium, and their order, may be quite different, or they may vanish.", "With spin–orbit coupling a gap in r²SCAN+U is usually too narrow, so it needn't be nearer the real one than the gap without.", "r²SCAN+U can choose the wrong magnetic order, or give one to a crystal that really has none."], "caution": "The crystal's structure or ground state is in some doubt; see the notes after the results.", "structure": {"cell": {"a": 6.726, "c": 5.055}, "sites": [["Fr", "2d", "1/3", "2/3", 0.2996], ["Np", "1a", 0, 0, 0], ["F", "6i", 0.1573, 0.8427, 0.7688]], "relaxed_in": "r²SCAN+U (U = 1 eV on Np)", "starting_structure": "a guess, made by putting other elements into another crystal's structure, with its cell estimated from like compounds, by learned potentials and a fit to DFT's volumes"}, "values": {"sites": {"Fr": {"Vzz_1e21_V_per_m2": -7.47, "asymmetry": 0.0}, "Np": {"Vzz_1e21_V_per_m2": null}, "F": {"Vzz_1e21_V_per_m2": 2.85, "asymmetry": 0.23, "Vzz_axis": "towards a neighbouring Np"}}}, "ground_state": {"method": "r²SCAN+U", "program": "dft", "energy_above_hull_meV_per_atom": 0, "magnetic_order": "ferromagnetic", "kind_of_order_is_decided_in_this_method": false}, "notes_on_the_results": {"notes": ["In 10²¹ V/m², Vzz comes out as +25.1 (asymmetry 0.00) at Np. That isn't given as a value, since the f shell may be partly filled, and this calculation can't be relied on for which of its orbitals are filled.", "By Löwdin's projections, F's p orbital along the axis of Vzz holds 1.83 electrons, and the two across it 1.89 each on average. These counts move charge from anions to cations, so they compare only between sites with like neighbours, and to about 0.03 electron. In our tests an imbalance of under 0.2 electron followed the gradient poorly.", "The remaining notes are on the crystal's structure and ground state.", "The magnetic order is undecided, since the lowest states are too close to rank with confidence.", "The electrons with a U may settle in several states, and this is the lowest that a search found in this cell."]}, "run_times": {"this_property": ["r²SCAN+U single point with electric field gradients (9 atoms, 384 k-points, spin-polarised): 47 s on 4 vCPUs (Intel Xeon).", "r²SCAN+U single point (9 atoms, 384 k-points, spin-polarised): 2.0 min on 4 vCPUs (Intel Xeon).", "Together these used 11 vCPU-minutes."]}}